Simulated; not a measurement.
{"material": "amorphous SiO₂/largely crystalline HfO₂ with an oxide layer of Nb", "family": "dipole layers between amorphous silica and largely crystalline hafnia", "design": {"dopant": "Nb", "codopant": null, "share": 50}, "added_cations_1e14_per_cm2": {"Nb": 7.26}, "method": "Learned potentials made this structure. NEP89 quenched the two films, and PET-MAD relaxed them, and then, with every mass set to 25 u, melted the middle of the stack at 5000 K, held it at 3200 K for 4.5 ps, cooled it to 1400 K in 9 ps and then to 100 K, and relaxed it. r²SCAN at 500 eV (PAW, Γ point, dipole correction) then relaxed it for up to 12 steps, towards 0.12 eV/Å. Atoms tagged 0 stayed where the potentials put them, and those tagged 2 moved as one body. The undoped stacks' and crystalline oxides' values were calculated beforehand in the DFT code, with the same PAW files. A threshold shift is the vacuum step of a blank, which is the same stack with a layer of HfO₂, less this stack's.", "check_against_measurements": "This method missed its check: for six elements, differences between mean shifts were 0.32 V off, where 0.25 was allowed and predicting no change gives 0.44. That supports a large change's direction, and not its size. The other quantities are unchecked. No measured shift was compared for Nb.", "limits": "There is no silicon channel, gate metal or fixed charge, and the layer was put at the interface by hand. The potentials have no explicit long-range electrostatics. PET-MAD's energies favour large dipoles more than r²SCAN's do, so it probably exaggerates differences between layers. The slab's free faces can set its gap. The melt's height is fixed by an assumed volume for each oxide, which the added thickness mostly repeats.", "note": "This is one small glass. Its step scatters from glass to glass by 0.6 to 1.2 V, depending on the layer, so only the mean of many is a prediction. A state's shares are as the DFT code divides it among the atoms, and another division would give other shares.", "zero_of_the_shifts": "The blank only adds HfO₂ to HfO₂, which should shift nothing, yet its vacuum step lies 0.26 ± 0.05 V from that of the stack with no layer, for an unknown cause. So the zero of these shifts is unsure by about that much, and those from the blank were mostly more negative than the measured ones. This layer's mean shift is negative from the blank and positive from the stack with no layer, so the calculation doesn't show which way it moves a threshold.", "threshold_shift_of_all_cells_V": {"mean": -0.194, "standard_error": 0.054, "cells": 128, "mean_from_the_stack_with_no_layer": 0.071}, "r2SCAN": {"vacuum_step_hafnia_less_silica_eV": -1.631, "slab_gap_eV": 3.451, "highest_filled_state_shares": {"Si": 0.0, "O": 0.96, "Hf": 0.04, "Nb": 0.0}, "lowest_empty_state_shares": {"Si": 0.0, "O": 0.29, "Hf": 0.03, "Nb": 0.67}, "threshold_shift_V": -0.451, "largest_force_left_eV_per_angstrom": 0.115, "dopants": {"Nb": {"effective_coordination_number": 4.94, "oxygen_bond_angstrom": 1.941, "share_of_its_oxygens_on_Si": 0.29, "share_of_its_oxygens_on_Hf": 0.48}}, "Si_O_Si_bridges": 43, "oxygens_on_one_Si": 10, "O_O_bonds": 0}, "structure_from_the_learned_potentials": {"cell_angstrom": [10.5, 10.5, 30.0], "elements": "Si Si Si O O Si O Si O O O O O Si O Si O Si O O O Si O O Si O O O O O Si Si Si O Si Si O Si O O O O Si O Si O O O O O Si Si O O O Si Si O O O Si O O Si O O O O O O O O Hf O O O Hf O O O O O O O O O O O Hf Hf O O O O Hf O Hf Hf Hf Hf Hf O O O O Hf O Hf O Hf Hf O O O O Hf O O Hf O Hf Hf Hf O O Hf Hf O Hf Hf O O O O Hf O O O O O O O O O O O O O O O O Nb O Nb O O Nb O O Nb O O O O O Nb O Nb Nb O Nb O", "tags": "1000001001111010101000100000111111001100000110100011111111101111011010001222122122122221111112211121212112121222112111222112211122122121112212211111111111111111111111111111", "positions_angstrom": [[4.183, 4.7, 15.252], [4.351, 6.326, 8.949], [2.448, 8.462, 8.1], [2.838, 4.144, 6.26], [7.627, 9.33, 5.402], [5.653, 1.527, 7.849], [5.202, 0.695, 9.147], [7.677, 0.293, 6.096], [6.146, 0.677, 6.53], [7.423, 3.26, 15.481], [6.488, 7.582, 12.052], [4.167, 6.224, 10.534], [3.072, 5.76, 12.74], [7.079, 5.138, 6.202], [9.378, 10.324, 12.045], [1.261, 4.443, 6.51], [1.337, 2.412, 9.844], [0.442, 7.311, 6.45], [4.679, 9.105, 10.767], [1.574, 8.473, 6.716], [0.241, 3.421, 5.708], [9.214, 2.897, 6.025], [8.699, 5.975, 12.379], [8.537, 1.519, 5.366], [8.112, 7.9, 6.032], [5.745, 7.101, 8.79], [7.882, 7.853, 7.653], [10.353, 6.924, 7.901], [10.106, 4.275, 10.582], [0.729, 10.49, 10.212], [0.001, 7.662, 9.388], [9.659, 10.256, 10.44], [7.304, 6.262, 11.622], [0.073, 6.746, 10.698], [7.291, 6.694, 8.642], [4.309, 4.074, 6.938], [3.105, 2.429, 18.096], [5.371, 8.762, 12.214], [3.362, 9.729, 8.448], [4.557, 2.524, 7.251], [8.149, 4.062, 5.641], [8.451, 0.153, 7.514], [8.473, 1.536, 8.383], [9.391, 8.83, 9.728], [4.08, 10.276, 9.818], [7.405, 5.312, 7.794], [1.475, 8.286, 9.355], [3.285, 7.091, 8.014], [7.002, 2.208, 8.452], [9.685, 7.836, 5.598], [3.401, 5.059, 11.351], [10.075, 5.541, 11.639], [7.872, 6.462, 10.099], [2.118, 4.755, 10.457], [5.238, 4.424, 14.075], [5.602, 3.809, 12.621], [10.273, 0.658, 13.119], [8.902, 1.055, 9.85], [4.257, 3.716, 11.688], [4.376, 4.826, 8.373], [1.605, 1.173, 10.832], [6.488, 4.893, 11.809], [9.43, 1.717, 14.007], [0.954, 3.961, 9.688], [0.984, 4.418, 8.129], [3.14, 0.704, 10.766], [0.215, 8.467, 16.86], [9.368, 2.627, 7.623], [1.036, 1.37, 12.359], [7.318, 6.586, 5.468], [1.026, 5.926, 5.872], [5.529, 4.662, 6.013], [1.306, 9.899, 20.487], [3.82, 6.378, 22.812], [6.307, 1.131, 24.571], [3.82, 9.877, 22.813], [6.644, 3.105, 20.531], [6.349, 6.378, 22.614], [1.102, 6.374, 22.635], [7.665, 4.73, 20.202], [6.306, 4.629, 24.568], [3.508, 1.124, 24.632], [5.197, 0.94, 20.808], [8.747, 8.125, 24.634], [1.062, 4.624, 24.591], [6.307, 8.134, 24.564], [9.076, 2.871, 22.82], [1.656, 1.404, 16.011], [6.602, 9.831, 20.446], [3.769, 7.984, 19.135], [5.236, 8.128, 20.973], [2.437, 1.151, 20.548], [5.311, 9.482, 18.938], [6.349, 9.884, 22.61], [2.359, 6.375, 24.215], [2.009, 7.674, 14.395], [0.976, 6.518, 20.586], [6.052, 2.621, 16.896], [10.194, 1.122, 23.114], [9.192, 1.129, 19.028], [7.6, 9.876, 24.199], [2.455, 6.248, 19.215], [1.103, 9.876, 22.634], [5.408, 0.839, 17.512], [5.228, 4.614, 21.034], [2.358, 2.873, 24.214], [7.375, 0.623, 15.595], [10.191, 4.622, 23.117], [7.694, 7.902, 19.956], [7.6, 6.375, 24.201], [2.358, 9.875, 24.215], [9.076, 9.873, 22.818], [2.717, 7.625, 17.224], [10.372, 1.159, 20.931], [6.351, 2.874, 22.612], [1.211, 2.848, 20.581], [2.797, 3.91, 20.303], [7.736, 1.352, 20.45], [7.599, 2.872, 24.2], [3.507, 8.125, 24.631], [4.938, 4.627, 23.095], [3.839, 4.533, 18.797], [6.431, 6.304, 20.491], [1.104, 2.869, 22.632], [3.822, 2.876, 22.816], [9.046, 8.403, 18.46], [3.992, 0.892, 19.133], [5.004, 8.145, 16.916], [4.937, 8.129, 23.093], [4.939, 1.127, 23.094], [2.422, 8.171, 20.685], [1.063, 8.126, 24.592], [8.746, 4.622, 24.632], [10.353, 6.721, 18.759], [10.192, 8.125, 23.117], [0.168, 4.646, 20.975], [0.406, 2.459, 18.662], [4.975, 1.896, 15.158], [1.063, 1.126, 24.592], [8.749, 1.121, 24.633], [10.28, 3.395, 16.227], [9.077, 6.374, 22.822], [3.506, 4.626, 24.629], [2.749, 9.841, 18.849], [5.378, 9.724, 15.218], [7.78, 10.115, 18.672], [2.683, 9.697, 15.773], [8.012, 2.288, 17.74], [2.112, 4.693, 17.482], [2.654, 4.155, 14.976], [5.04, 6.266, 19.003], [0.81, 10.052, 15.978], [10.324, 9.885, 19.068], [8.899, 2.216, 15.816], [3.876, 6.296, 15.274], [0.255, 10.026, 14.217], [1.24, 6.559, 17.38], [10.402, 8.159, 21.033], [6.311, 2.371, 12.847], [1.47, 2.877, 17.075], [0.509, 5.293, 12.939], [9.833, 0.621, 16.79], [4.779, 4.255, 16.708], [0.623, 5.93, 15.784], [5.478, 3.108, 18.885], [6.141, 0.935, 14.162], [7.757, 8.38, 16.918], [3.826, 8.291, 15.237], [6.254, 9.55, 16.98], [6.05, 10.146, 12.73], [1.826, 5.862, 14.164], [4.322, 8.331, 13.374]]}, "structure_after_r2SCAN": {"cell_angstrom": [10.5, 10.5, 30.0], "elements": "Si Si Si O O Si O Si O O O O O Si O Si O Si O O O Si O O Si O O O O O Si Si Si O Si Si O Si O O O O Si O Si O O O O O Si Si O O O Si Si O O O Si O O Si O O O O O O O O Hf O O O Hf O O O O O O O O O O O Hf Hf O O O O Hf O Hf Hf Hf Hf Hf O O O O Hf O Hf O Hf Hf O O O O Hf O O Hf O Hf Hf Hf O O Hf Hf O Hf Hf O O O O Hf O O O O O O O O O O O O O O O O Nb O Nb O O Nb O O Nb O O O O O Nb O Nb Nb O Nb O", "tags": "1000001001111010101000100000111111001100000110100011111111101111011010001222122122122221111112211121212112121222112111222112211122122121112212211111111111111111111111111111", "positions_angstrom": [[4.303, 4.771, 15.186], [4.351, 6.326, 8.949], [2.448, 8.462, 8.1], [2.838, 4.144, 6.26], [7.627, 9.33, 5.402], [5.653, 1.527, 7.849], [5.225, 0.682, 9.139], [7.677, 0.293, 6.096], [6.146, 0.677, 6.53], [7.606, 3.361, 15.367], [6.54, 7.57, 12.066], [4.186, 6.239, 10.535], [3.15, 5.742, 12.749], [7.079, 5.138, 6.202], [9.46, 10.336, 12.013], [1.261, 4.443, 6.51], [1.461, 2.447, 9.804], [0.442, 7.311, 6.45], [4.747, 9.083, 10.734], [1.574, 8.473, 6.716], [0.241, 3.421, 5.708], [9.214, 2.897, 6.025], [8.716, 5.923, 12.372], [8.537, 1.519, 5.366], [8.112, 7.9, 6.032], [5.745, 7.101, 8.79], [7.882, 7.853, 7.653], [10.353, 6.924, 7.901], [10.162, 4.255, 10.61], [0.758, 10.544, 10.122], [0.006, 7.665, 9.382], [9.701, 10.279, 10.403], [7.34, 6.253, 11.597], [0.065, 6.753, 10.693], [7.291, 6.694, 8.642], [4.309, 4.074, 6.938], [3.337, 2.473, 17.887], [5.456, 8.783, 12.179], [3.362, 9.729, 8.448], [4.557, 2.524, 7.251], [8.149, 4.062, 5.641], [8.451, 0.153, 7.514], [8.473, 1.536, 8.383], [9.418, 8.85, 9.708], [4.117, 10.25, 9.805], [7.405, 5.312, 7.794], [1.485, 8.282, 9.362], [3.285, 7.091, 8.014], [7.002, 2.208, 8.452], [9.685, 7.836, 5.598], [3.436, 5.061, 11.337], [10.11, 5.542, 11.64], [7.907, 6.492, 10.086], [2.134, 4.805, 10.461], [5.312, 4.442, 13.986], [5.649, 3.802, 12.536], [10.369, 0.679, 13.06], [8.909, 1.072, 9.85], [4.278, 3.7, 11.64], [4.376, 4.826, 8.373], [1.668, 1.185, 10.772], [6.506, 4.888, 11.704], [9.541, 1.746, 13.939], [0.998, 3.976, 9.688], [0.984, 4.418, 8.129], [3.184, 0.662, 10.765], [0.338, 8.53, 16.761], [9.368, 2.627, 7.623], [1.108, 1.409, 12.292], [7.318, 6.586, 5.468], [1.026, 5.926, 5.872], [5.529, 4.662, 6.013], [1.562, 10.015, 20.389], [4.108, 6.502, 22.718], [6.595, 1.256, 24.478], [4.108, 10.002, 22.72], [6.878, 3.22, 20.429], [6.637, 6.502, 22.521], [1.39, 6.498, 22.542], [7.908, 4.835, 20.083], [6.594, 4.753, 24.475], [3.796, 1.248, 24.538], [5.47, 1.071, 20.718], [9.035, 8.25, 24.541], [1.35, 4.749, 24.498], [6.595, 8.258, 24.471], [9.364, 2.995, 22.726], [1.771, 1.496, 15.816], [6.877, 9.956, 20.353], [4.03, 8.092, 19.052], [5.492, 8.234, 20.88], [2.686, 1.257, 20.456], [5.577, 9.596, 18.866], [6.637, 10.009, 22.517], [2.647, 6.499, 24.121], [2.105, 7.739, 14.369], [1.235, 6.661, 20.511], [6.252, 2.708, 16.781], [10.482, 1.247, 23.021], [9.46, 1.256, 18.913], [7.888, 10.0, 24.106], [2.743, 6.336, 19.2], [1.392, 10.0, 22.54], [5.637, 0.937, 17.439], [5.483, 4.746, 20.935], [2.646, 2.998, 24.121], [7.505, 0.709, 15.536], [10.479, 4.747, 23.024], [7.948, 8.023, 19.87], [7.888, 6.5, 24.108], [2.646, 9.999, 24.122], [9.364, 9.998, 22.724], [2.855, 7.725, 17.169], [10.635, 1.283, 20.826], [6.639, 2.998, 22.518], [1.447, 2.963, 20.46], [3.11, 3.885, 20.152], [8.004, 1.499, 20.336], [7.887, 2.996, 24.107], [3.795, 8.249, 24.537], [5.226, 4.752, 23.002], [4.104, 4.664, 18.704], [6.698, 6.423, 20.395], [1.392, 2.993, 22.539], [4.11, 3.0, 22.722], [9.278, 8.538, 18.348], [4.225, 1.021, 19.066], [5.125, 8.276, 16.881], [5.225, 8.253, 23.0], [5.227, 1.252, 23.001], [2.674, 8.298, 20.601], [1.351, 8.251, 24.498], [9.034, 4.746, 24.539], [10.59, 6.838, 18.715], [10.48, 8.25, 23.023], [0.466, 4.764, 20.878], [0.681, 2.555, 18.516], [5.134, 1.964, 15.094], [1.351, 1.251, 24.498], [9.037, 1.246, 24.54], [10.482, 3.498, 16.131], [9.365, 6.499, 22.729], [3.794, 4.751, 24.536], [3.022, 9.95, 18.769], [5.516, 9.788, 15.147], [8.048, 10.238, 18.593], [2.827, 9.795, 15.724], [8.236, 2.386, 17.622], [2.333, 4.811, 17.454], [2.76, 4.196, 15.012], [5.317, 6.384, 18.898], [0.937, 10.103, 15.89], [10.591, 10.004, 18.954], [9.1, 2.351, 15.737], [4.014, 6.366, 15.217], [0.402, 10.049, 14.126], [1.439, 6.592, 17.346], [10.666, 8.303, 20.949], [6.386, 2.38, 12.756], [1.76, 2.967, 16.878], [0.564, 5.377, 12.942], [10.002, 0.692, 16.681], [4.966, 4.345, 16.617], [0.735, 5.987, 15.775], [5.701, 3.202, 18.778], [6.269, 0.96, 14.092], [7.916, 8.486, 16.85], [3.952, 8.376, 15.21], [6.446, 9.67, 16.896], [6.168, 10.16, 12.655], [1.899, 5.938, 14.147], [4.39, 8.398, 13.342]]}, "run_times": ["melt and quench of 2 cells with the learned potential PET-MAD, 64 runs (172 atoms): 2,460 to 5,323 s each on 4 vCPUs (AMD EPYC, Intel Xeon).", "r²SCAN relaxation, 128 runs (172 atoms): 103 to 619 s each on 16 vCPUs (AMD EPYC, Intel Xeon).", "HSE06 single point, 4 runs (172 atoms): 422 to 573 s each on 16 vCPUs (AMD EPYC)."]}